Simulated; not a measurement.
{"formula": "Zr2Pd3Au", "space_group": "P4mm", "property": "relaxed structure and formation energy", "method": {"name": "r²SCAN", "program": "dft", "known_error": "On alloys and other crystals with few anions or none in our tests, it missed measured formation enthalpies by 0.05 eV per atom and volumes by 1.5% on average. Its competing phases and elements may have used any of our builds. Put on one zero, their energies agreed within 0.13 meV per atom in nine of ten, but about one magnetic run in fifty ended in another state."}, "notes": ["A learned potential took the relaxation's first steps, and DFT finished it. No distortion of lower symmetry was looked for, except any that an order of spins or orbitals brings, so the crystal may be unstable against one.", "The values with spin–orbit coupling rest on a further run, with no atom moved. All the others leave it out.", "The hull is built from a list of measured and predicted phases of these elements, in the same method. Most of those were relaxed by a learned potential and then loosely by DFT, which in a few left the potential's cell as it was.", "In our tests the cohesive energies of 22 transition metals missed by 0.4 eV per atom on average, and a compound carries its elements' errors in proportion.", "The states at the Fermi level are averaged over about 0.1 eV.", "A label such as Zr1 counts that element's sites, in the structure's order.", "The formation energy is relative to ω-Zr (lower in r²SCAN than its usual form), fcc Pd (ferromagnetic in r²SCAN, unlike the real metal; the moments lower that metal by about 10 meV per Pd atom) and fcc Au.", "Our list of phases has no other structure of this formula, so none was compared."], "values": {"formation_energy_eV_per_atom": -0.804, "energy_above_hull_meV_per_atom": 0, "cohesive_energy_eV_per_atom": 5.32, "band_gap_eV": 0.0, "states_at_fermi_level_per_eV_per_atom": 0.3, "unenhanced_sommerfeld_coefficient_mJ_per_K2_per_mol_of_atoms": 0.7, "density_g_per_cm3": 11.02, "volume_Å3_per_atom": 17.54, "magnetic_order": "none", "formation_energy_with_spin_orbit_eV_per_atom": -0.81, "band_gap_with_spin_orbit_eV": 0.0, "states_at_fermi_level_with_spin_orbit_per_eV_per_atom": 0.3, "dimensions_of_bonding": 3, "is_polar": true, "nearest_neighbours_Å": {"Pd–Pd": 2.81, "Zr–Pd": 2.81, "Pd–Au": 2.84}, "neighbours": {"Zr1": "6 Pd (4 at 2.81, 1 at 2.85 and 1 at 3.00 Å), 4 Au at 2.89 Å and 4 Zr at 3.49 Å", "Zr2": "9 Pd (4 at 2.82, 4 at 2.85 and 1 at 2.89 Å), 1 Au at 2.93 Å and 4 Zr at 3.49 Å", "Pd1": "5 Pd (1 at 2.81 and 4 at 2.89 Å) and 5 Zr (4 at 2.82 and 1 at 2.85 Å)", "Pd2": "1 Pd at 2.81 Å, 5 Zr (4 at 2.85 and 1 at 3.00 Å) and 4 Au at 2.88 Å", "Pd3": "5 Zr (4 at 2.81 and 1 at 2.89 Å), 1 Au at 2.84 Å and 4 Pd at 2.89 Å", "Au": "5 Pd (1 at 2.84 and 4 at 2.88 Å) and 5 Zr (4 at 2.89 and 1 at 2.93 Å)"}, "shortest_distances_of_other_pairs_Å": {"Au–Au": 3.49}, "lowest_mixture_of_other_formulas": [{"formula": "ZrPdAu", "space_group": "I4mm", "share_of_atoms": 0.5, "formation_energy_eV_per_atom": -0.796, "structure_is_from": "OQMD"}, {"formula": "Zr7Pd10", "space_group": "Cmce", "share_of_atoms": 0.258, "formation_energy_eV_per_atom": -0.75, "structure_is_by_analogy": true}, {"formula": "ZrPd3", "space_group": "P6_3/mmc", "share_of_atoms": 0.242, "formation_energy_eV_per_atom": -0.847, "structure_is_from": "the Materials Project"}], "energy_above_that_mixture_meV_per_atom": -7}, "structure": {"cell": {"a": 3.486, "c": 8.663}, "sites": [["Zr", "1a", 0, 0, 0], ["Zr", "1b", 0.5, 0.5, 0.4883], ["Pd", "1a", 0, 0, 0.3294], ["Pd", "1a", 0, 0, 0.6542], ["Pd", "1b", 0.5, 0.5, 0.1546], ["Au", "1b", 0.5, 0.5, 0.8262]], "relaxed_in": "r²SCAN", "before_relaxation": {"source": "a calculated one from the Open Quantum Materials Database", "space_group": "P4mm", "cell": {"a": 3.499, "c": 8.722}, "sites": [["Zr", "1a", 0, 0, 0], ["Zr", "1b", 0.5, 0.5, 0.488], ["Pd", "1a", 0, 0, 0.329], ["Pd", "1a", 0, 0, 0.6533], ["Pd", "1b", 0.5, 0.5, 0.1544], ["Au", "1b", 0.5, 0.5, 0.8257]]}}, "notes_on_the_results": {"notes": ["The relaxed crystal is itself among the listed phases, one from OQMD.", "No lower state came from starting with parallel spins."]}, "run_times": {"relaxation_and_ground_state": ["The learned potential PET-MAD, first guess at the structure, which DFT may not use (6 atoms): 18 s on 4 vCPUs (AMD EPYC).", "r²SCAN single point, 5 runs (6 atoms): from 6 s (100 k-points, spin-polarised) to 13 s (294 k-points, spin-polarised, light settings) on 4 vCPUs (AMD EPYC), summing to 44 s.", "r²SCAN relaxation (6 atoms, 384 k-points, 4 steps): 17 s on 4 vCPUs (AMD EPYC).", "r²SCAN relaxation (6 atoms, 784 k-points, 3 steps): 8 s on 16 vCPUs (AMD EPYC).", "r²SCAN single point with band energies (6 atoms, 384 k-points, bands at 205 k-points): 23 s on 4 vCPUs (AMD EPYC).", "r²SCAN single point with density of states (6 atoms, 216 k-points, 1,728-point k-mesh for the density of states): 20 s on 4 vCPUs (AMD EPYC).", "r²SCAN+SOC single point with density of states (6 atoms, 216 k-points, 1,728-point k-mesh for the density of states): 20 s on 16 vCPUs (AMD EPYC).", "Together these used 16 vCPU-minutes."]}}